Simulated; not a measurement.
{"formula": "BeZnSi2P4", "space_group": "I-4", "property": "point defect", "of": {"defect": "Li on Zn's site"}, "method": {"name": "r²SCAN supercell at one k-point, searched from several starting structures in PBEsol, corrected for its size, and set against HSE06's band edges", "program": "VASP 6.6.1, with our DFT code for the band edges and the permittivity, and pydefect 0.10.1 for the correction", "known_error": "Twenty-four acceptors' levels were 0.26 eV from measured ones on average, and mostly too deep; formation energies were 0.5 eV off for Schottky and Frenkel pairs, nearly all in halides, and a like calculation of neutral oxygen vacancies was 0.8 eV off."}, "notes": ["Charges from +1 to −1 were calculated, in a supercell of 48 atoms whose images lie 9.8 Å apart. There, at one mean-value k-point, away from Γ, VASP relaxed eight defect structures with PBEsol, and then, with r²SCAN, the best at each charge that the defect held. A relaxation stops, often at its first step in the second functional, once it is predicted to gain under 4 meV more in the first or 8 meV in the second, and that gain is counted. One that runs out of steps may have up to 50 meV left. The size correction (after Kumagai and Oba) uses a static permittivity of 10.5 to 10.8 by axis.", "Only the nearest neighbours are listed, so longer bonds may be left out.", "The remaining notes are on the crystal's structure and ground state.", "The gap in r²SCAN is typically 20 to 30% too narrow, by our tests."], "structure": {"cell": {"a": 5.242, "c": 10.356}, "sites": [["Be", "2a", 0, 0, 0], ["Zn", "2c", 0, 0.5, 0.25], ["Si", "2b", 0, 0, 0.5], ["Si", "2d", 0, 0.5, 0.75], ["P", "8g", 0.2372, 0.2519, 0.8803]], "relaxed_in": "r²SCAN", "starting_structure": "a calculated one from the Open Quantum Materials Database"}, "values": {"host_band_gap_eV": 1.97, "stable_charges": [0, -1], "transition_levels": [{"charges": "0/-1", "above_valence_band_eV": 0.07, "below_conduction_band_eV": 1.9, "kind": "shallow acceptor"}], "formation_energy_with_fermi_level_at_valence_band_top_eV": {"0": 1.59, "-1": 1.66}, "formation_energy_with_fermi_level_in_mid_gap_eV": 0.67, "growth_for_these_energies": {"favours_the_defect": "most", "chemical_potentials_from_elements_at_0_K_eV": {"Li": -1.27, "Zn": -1.02}, "in_equilibrium_with": ["the phases into which the crystal would decompose, in its place", "solid ZnSiP₂ from the Materials Project", "solid SiP from the Materials Project", "solid Li₂SiP₂ from OQMD", "solid Li₃Si₃P₇ from OQMD"]}}, "ground_state": {"method": "r²SCAN", "program": "our DFT code", "energy_above_hull_meV_per_atom": 10, "magnetic_order": "none"}, "notes_on_the_results": {"notes": ["Aligned by the mean electrostatic potential, HSE06's valence-band top lies 0.33 eV below r²SCAN's, and its conduction-band bottom 0.07 eV above r²SCAN's, whose gap is 1.58 eV with the supercell's settings. Unless it is said below, a deep level stays put while those edges move, so its depth changes by that edge's shift.", "The level (0/−1) is shallow: no deeper state of its hole was found by a search that began in PBEsol, and a hydrogen-like model with a calculated band mass of 0.57 free-electron masses binds it by roughly 0.069 eV.", "At a charge of −1, it has 4 P at 2.35 Å, where Zn had 4 P at 2.34 Å.", "These energies put the crystal 10 meV per atom above its competing phases of other formulas, which is within the functional's error, so it is taken as level with them, which narrows the chemical potentials' range or fixes them.", "With the Fermi level less than 0.31 eV below the conduction-band bottom its energy is below zero, so it would form until it had pushed the Fermi level back."]}, "run_times": {"this_property": ["Our DFT code, r²SCAN single point (8 atoms, 75 k-points): 6 s on 4 vCPUs (AMD EPYC).", "Our DFT code, HSE06 single point with band energies (8 atoms, 75 k-points, bands at 4 k-points): 61 s on 16 vCPUs (AMD EPYC).", "Our DFT code, r²SCAN single point with band energies (8 atoms, 128 k-points, bands at 4 k-points): 9 s on 4 vCPUs (AMD EPYC).", "Our DFT code, r²SCAN DFPT Γ-point phonons, permittivity and Born charges with their ground state (8 atoms, 5×5×5 k-mesh, further k-points of its own for the field's response): 15 s on 16 vCPUs (AMD EPYC).", "pydefect, finite-size charge corrections, 7 runs: 2 s each on 4 vCPUs (AMD EPYC), summing to 14 s.", "Its runs, timed or not, include those on the perfect crystal, and any on an element, but not those behind its hull of competing phases."]}}